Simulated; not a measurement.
{"formula": "FeGa3", "space_group": "P4_2/mnm", "property": "point defect", "of": {"defect": "Al on Ga's site", "site": ["Ga", "8j", 0.3447, 0.3447, 0.2637]}, "method": {"name": "r²SCAN supercell at one k-point, searched from several starting structures in PBEsol, corrected for its size, and set against HSE06's band edges", "program": "VASP 6.6.1, with our DFT code for the band edges and the permittivity, and pydefect 0.10.1 for the correction", "known_error": "This sort of defect wasn't checked systematically, but donors' levels deeper than 0.1 eV were 0.4 eV from measured ones on average, and anion vacancies' 0.6 eV; formation energies were 0.5 eV off for Schottky and Frenkel pairs, nearly all in halides, and a like calculation of neutral oxygen vacancies was 0.8 eV off."}, "notes": ["The remaining notes are on the crystal's structure and ground state.", "In an intermetallic compound, boride, carbide or silicide of a transition metal, the gap in r²SCAN can be too wide as well as too narrow."], "structure": {"cell": {"a": 6.185, "c": 6.495}, "sites": [["Fe", "4f", 0.157, 0.157, 0], ["Ga", "4c", 0, 0.5, 0], ["Ga", "8j", 0.3447, 0.3447, 0.2637]], "relaxed_in": "r²SCAN", "starting_structure": "a measured one from the Crystallography Open Database"}, "values": {"host_band_gap_eV": 0.97, "stable_charges": [0], "transition_levels": [], "formation_energy_with_fermi_level_at_valence_band_top_eV": {"0": -0.01, "-2": 2.47}, "formation_energy_with_fermi_level_in_mid_gap_eV": -0.01, "growth_for_these_energies": {"favours_the_defect": "most", "chemical_potentials_from_elements_at_0_K_eV": {"Al": -0.17, "Ga": 0.0}, "in_equilibrium_with": ["elemental Ga", "solid FeAl₂ (structure by analogy)"]}}, "ground_state": {"method": "r²SCAN", "program": "our DFT code", "energy_above_hull_meV_per_atom": 0, "magnetic_order": "none"}, "notes_on_the_results": {"notes": ["Charges from +2 to −2 were calculated, in a supercell of 64 atoms whose images lie 10.9 Å apart. There, at one mean-value k-point, away from Γ, VASP relaxed 14 defect structures with PBEsol, and then, with r²SCAN, the best at each charge that the defect held. A relaxation stops, often at its first step in the second functional, once it is predicted to gain under 4 meV more in the first or 8 meV in the second, and that gain is counted. One that runs out of steps may have up to 50 meV left. The size correction (after Kumagai and Oba) uses a static permittivity of 37 to 44 by axis. Of two sites it is on the one that is lowest at a charge of 0, by 0.12 eV in PBEsol. Its other charges were started only there, and on another site its levels may differ.", "Aligned by the mean electrostatic potential, HSE06's valence-band top lies 0.24 eV below r²SCAN's, and its conduction-band bottom 0.12 eV above r²SCAN's, whose gap is 0.61 eV with the supercell's settings. Unless it is said below, a deep level stays put while those edges move, so its depth changes by that edge's shift.", "The defect is neutral at every Fermi level, with no level in the gap. No negative state was found to be stable in the gap (though the crossing (0/−2) lies only 0.27 eV inside the conduction band).", "At a charge of 0, it has 3 Fe at 2.38 to 2.46 Å and 4 Ga at 2.71 to 2.90 Å, where Ga had 3 Fe at 2.37 to 2.47 Å and 4 Ga at 2.72 to 2.90 Å.", "When neutral it costs about nothing, so it mixes freely with the host.", "At a charge of −2, where it isn't stable, the last carriers may be the band's own, which only so small a cell holds near the defect. An electron that might trap itself beside it wasn't sought. Only the nearest neighbours are listed, so longer bonds may be left out. HSE06 may make the gap of a non-magnetic compound of Fe far too wide, as it does pyrite's by over 1 eV, so levels may lie nearer one edge or both than is given. The edges' error also passes into the formation energies of charged states, and of those with a shallow or localised carrier."]}, "run_times": {"this_property": ["Our DFT code, r²SCAN single point (16 atoms, 36 k-points): 9 s on 4 vCPUs (AMD EPYC).", "Our DFT code, HSE06 single point with band energies (16 atoms, 54 k-points, bands at 3 k-points): 88 s on 16 vCPUs (AMD EPYC).", "Our DFT code, r²SCAN single point with band energies (16 atoms, 5×5×5 k-mesh, bands at 4 k-points): 9 s on 4 vCPUs (AMD EPYC).", "Our DFT code, r²SCAN DFPT Γ-point phonons, permittivity and Born charges with their ground state (16 atoms, 5×5×5 k-mesh, 5×5×5 k-mesh for the density and further k-points of its own for the field's response): 75 s on 16 vCPUs (AMD EPYC).", "pydefect, finite-size charge corrections, 14 runs: 2 to 3 s each on 4 vCPUs (Intel Xeon), summing to 29 s.", "Its runs, timed or not, include those on the perfect crystal, and any on an element, but not those behind its hull of competing phases."]}}